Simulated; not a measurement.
{"formula": "CeO2", "space_group": "Fm-3m", "property": "the elastic constants, and the bulk, shear and Young's moduli", "method": {"name": "small strains, starting from the crystal as relaxed in RPBE", "program": "our DFT code", "run_in": "RPBE", "as_run": ["Our DFT code strained the relaxed crystal, in RPBE."], "in_general": "The cell is strained slightly along each independent direction, its atoms are relaxed, and the elastic constants are read from the stresses, in the ground state's own method and magnetic order. The moduli are Hill's means for a dense polycrystal at 0 K. They say how a perfect crystal gives at first, and nothing of when it yields or breaks. Our DFT code, VASP or ABINIT gives the forces and stresses, and our own scripts fit the constants to them. Outside our DFT code they also relax the atoms, and they correct VASP's stress for its cutoff."}, "notes": ["Our DFT code strained the relaxed crystal, in RPBE."], "structure": {"cell": {"a": 5.506}, "sites": [["Ce", "4a", 0, 0, 0], ["O", "8c", 0.25, 0.25, 0.25]], "relaxed_in": "RPBE", "starting_structure": "a measured one from the Crystallography Open Database"}, "values": {"bulk_modulus_in_GPa": 160, "shear_modulus_in_GPa": 62, "Young's_modulus_in_GPa": 166}, "notes_on_the_results": {"notes": ["Elastic constants in GPa (atoms relaxed under strains of about 1%): C₁₁ = 315, C₁₂ = 83.5, C₄₄ = 40.2.", "A polycrystal, by Hill's mean: bulk modulus 160 GPa, shear modulus 62.4 GPa, Young's modulus 166 GPa, Poisson's ratio 0.33."]}, "run_times": {"this_calculation": ["Our DFT code, RPBE relaxation in a fixed cell for the elastic constants, 2 runs (3 atoms, 432 k-points): 2 s (1 step) and 4 s (3 steps) on 4 vCPUs (Intel Xeon)."]}}